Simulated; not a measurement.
{"film": "amorphous Ga₂O₃", "defect": "one added H", "method": "Plane-wave PAW DFT in VASP 6.6.1, with the potentials In_d, Ga_d_GW, Zn, O and H, at 450 eV, in a periodic amorphous cell of about 72 metal atoms, made self-consistent at the one k-point (¼, ¼, ¼). Each run begins with a rough one in PBEsol, which in a charged cell gives a BRMIX warning, as it starts from neutral atoms. Every run is a single point at a structure that r²SCAN relaxed in our DFT code, in a cell that a learned potential had quenched. A defect's structure is a minimum from a search about one site. It needn't be the lowest there, nor its charge the stable one. The cell has one defect for about 100 O, and a uniform background cancels any charge. Its O are matched to the perfect film's by the least movement, which also names any vacant site, and a distance from the defect is from the nearest of that site and its H. r²SCAN and LAK are meta-GGAs, and HSE06 is a screened hybrid. A hyperfine coupling, as ESR or ENDOR sees it, is between the cell's one unpaired electron and a nucleus, with the atoms at rest, scalar relativity and no spin–orbit coupling. It has an isotropic (Fermi contact) part and a dipolar one, and its principal values include both. The core's polarisation is included for O, and left out for the metals. The nuclear g-factors are 5.586 for ¹H, −0.758 for ¹⁷O, 1.231 for ¹¹⁵In, 1.344 for ⁶⁹Ga and 0.350 for ⁶⁷Zn, from PySCF's table. An atom's spin is that within its own sphere, so the atoms' spins add up to less than one, and H's small sphere holds only about 37% of a neutral H atom's. The spread is the share of the atoms over which the spin lies, by the participation ratio of their spins' sizes. The pattern's standard deviation is that in field of all the ESR lines together, resolved splittings included, from the couplings of all the cell's In, Ga and H, taken as those isotopes, over all directions, at a g of 2 and in a much greater field. It isn't one line's width, and where one nucleus gives most of it, ESR may see separate lines. In, Ga and Zn count as bonded to O within 2.65, 2.35 and 2.5 Å, and to H within 2.45, 2.2 and 2.25, and H to O within 1.3.", "film's_making": "The film is modelled by 8 cubic, periodic and stoichiometric cells of 180 atoms, with no surface and no hydrogen of their own. A learned potential cooled each from a melt, at 10 K/ps from 1,900 to 700 K, at no pressure. r²SCAN relaxed the cells to zero pressure, though a cube keeps a shear stress of about 1 GPa, and aged them: it put a vacancy (neutral, and +2) or a proton at each O, or a hydride beside each metal atom, relaxed, undid that and relaxed again, and kept any form that was over 0.04 eV lower with no O–O or metal–metal bond. A wider search can still find lower ones. A sputtered or ALD film isn't made so, and its structure may differ.", "known_errors": "Such a form is almost never the stable one, and many sites have none. Of about 2,100, 99% lay over the mean of the two neighbouring charges in HSE06, and a neutral H atom by 1.7 to 3.2 eV. In eight small radicals in r²SCAN, each element's largest principal values were on average within 3% of those of PySCF with all electrons. In another, whose spin lies in a p orbital of O, r²SCAN's isotropic part there was 50% too large, and HSE06's 4%. At a Zn with spin in its d shell, the core's term that is left out can exceed the isotropic coupling. In six defects' cells in r²SCAN, four k-points moved the largest isotropic coupling by at most 3%, though in three the gap closed, so a larger cell, which wasn't tried, might not hold the electron so. LAK's and HSE06's values are at r²SCAN's structure, and would differ at their own. No second code has repeated a film.", "lab_check": "Against the largest principal values at ten nuclei, of interstitial Zn in ZnSe, H in CaF₂, muonium in MgO and the radicals ZnH, GaO and InO, HSE06's median miss was 5%, with eight within 30%, which passes our bars of 15% and three quarters. r²SCAN's was 5%, and LAK's 6%. But the only Ga and In among them, in GaO and InO, were 46 and 68% too small in HSE06, 30 and 44% in r²SCAN, and 10 and 12% in LAK. We found no measured coupling of a vacancy, or in a film.", "series": "Hyperfine couplings: added H atoms in amorphous Ga₂O₃", "cell": {"name": "cell 4, site 93", "atoms_with_no_defect": "Ga72 O108", "side_Å": 12.82, "film's_density_g/cm³": 5.26}, "charge": "0", "hydrogen_is": "a hydroxyl", "atoms_within_4_Å_of_the_defect_or_described_below,_by_their_numbers_in_this_cell,_xyz_in_Å": "H 180: 0.00 0.00 0.00; O 88: 0.41 -0.89 -0.06; Ga 10: -2.10 0.49 -0.46; O 111: 1.80 1.58 -0.34; Ga 31: 1.45 -1.08 -1.88; O 93: 0.49 0.44 -2.61; Ga 4: 0.60 -1.63 2.05; Ga 49: 2.63 0.13 0.54; Ga 9: -0.92 -2.49 -0.48; O 150: -2.35 -1.33 0.04; O 161: 1.73 -0.05 2.09; O 131: -0.78 -0.44 2.80; Ga 55: 0.33 1.09 2.93; Ga 41: 1.34 2.01 -2.09; O 136: 0.42 -2.61 -1.83; O 126: 2.95 -1.11 -0.82; O 76: -0.35 -3.02 1.21; O 140: -2.60 0.53 -2.27; O 95: -0.35 2.82 -2.16; O 164: -3.38 1.39 0.47; Ga 45: -1.31 1.46 -3.17; O 163: 1.24 2.65 2.32; Ga 61: 2.06 3.09 0.70; Ga 34: -3.38 -1.36 1.61; Ga 68: -4.25 -0.29 -3.22; Ga 47: -4.87 1.69 -0.63", "electrons": "one more than O²⁻, OH⁻, H⁻ and H₂ need", "energy_over_the_mean_of_the_two_neighbouring_charges'_forms_(at_−1,_the_one_that_was_searched_as_H⁻_on_metal)_in_HSE06_in_dft,_which_is_positive_if_this_form_is_never_the_stable_one_eV": 0.78, "spin's_spread": {"r²SCAN": 0.02, "LAK": 0.021, "HSE06": 0.018}, "atom_with_the_most_spin_in_its_sphere": {"r²SCAN": "Ga 10", "LAK": "Ga 10", "HSE06": "Ga 10"}, "nuclei,_which_are_any_H_and_the_atoms_with_the_most_spin_or_contact_density": [{"nucleus": "¹H of atom 180", "neighbours_(and_how_many_O_each_metal_has)": "nearest O at 0.979 and 2.42 Å; its O has Ga at 2.11 Å (5 O), Ga at 2.13 Å (5 O), Ga at 2.24 Å (6 O)", "spin_in_s,_p_and_d": {"r²SCAN": "-0.004 0.012 0.000", "LAK": "-0.006 0.014 0.000", "HSE06": "-0.004 0.011 0.000"}, "isotropic_coupling_MHz": {"r²SCAN": -18.8, "LAK": -25.6, "HSE06": -21.5}, "principal_values_MHz": {"r²SCAN": [17.5, -33.8, -40.2], "LAK": [13.4, -41.7, -48.4], "HSE06": [14.5, -36.4, -42.5]}}, {"nucleus": "⁶⁹Ga of atom 10", "neighbours": "O at 1.82, 1.87 and 1.90 Å; nearest metal Ga at 2.99 Å", "from_the_defect_Å": 2.2, "in_the_perfect_film": "O at 1.85, 1.86, 1.87 and 1.88 Å; nearest metal Ga at 2.79 Å", "moved_from_there_Å": 0.37, "spin_in_s,_p_and_d": {"r²SCAN": "0.166 0.144 0.002", "LAK": "0.170 0.142 0.000", "HSE06": "0.171 0.146 0.005"}, "isotropic_coupling_MHz": {"r²SCAN": 3252, "LAK": 3368, "HSE06": 3325}, "principal_values_MHz": {"r²SCAN": [3162, 3163, 3431], "LAK": [3275, 3275, 3555], "HSE06": [3232, 3234, 3508]}}, {"nucleus": "¹⁷O of atom 164", "neighbours_(and_how_many_O_each_metal_has)": "Ga at 1.82 Å (3 O), Ga at 1.87 Å (4 O), Ga at 1.99 Å (5 O)", "from_the_defect_Å": 3.69, "in_the_perfect_film": "Ga at 1.85 Å (4 O), Ga at 1.89 Å (4 O), Ga at 2.17 Å (5 O)", "moved_from_there_Å": 0.34, "spin_in_s,_p_and_d": {"r²SCAN": "0.007 0.051 0.000", "LAK": "0.007 0.055 0.000", "HSE06": "0.007 0.048 0.000"}, "isotropic_coupling_MHz": {"r²SCAN": -65.8, "LAK": -67.1, "HSE06": -64.7}, "principal_values_MHz": {"r²SCAN": [-54.8, -55.2, -87.3], "LAK": [-56.1, -56.5, -88.7], "HSE06": [-54.1, -54.5, -85.5]}}, {"nucleus": "¹⁷O of atom 88", "neighbours_(and_how_many_O_each_metal_has)": "Ga at 2.11 Å (5 O), Ga at 2.13 Å (5 O), Ga at 2.24 Å (6 O); H at 0.979 Å", "from_the_defect_Å": 0.98, "in_the_perfect_film": "Ga at 1.87 Å (4 O), Ga at 1.96 Å (5 O), Ga at 2.08 Å (5 O)", "moved_from_there_Å": 0.85, "spin_in_s,_p_and_d": {"r²SCAN": "0.004 0.051 0.000", "LAK": "0.004 0.056 0.000", "HSE06": "0.004 0.048 0.000"}, "isotropic_coupling_MHz": {"r²SCAN": -38.4, "LAK": -39.2, "HSE06": -37.8}, "principal_values_MHz": {"r²SCAN": [-27.3, -27.6, -60.3], "LAK": [-27.8, -28.1, -61.8], "HSE06": [-26.9, -27.3, -59.1]}}, {"nucleus": "⁶⁹Ga of atom 68", "neighbours": "O at 1.91, 1.94, 1.94, 2.00 and 2.08 Å; nearest metal Ga at 2.84 Å", "from_the_defect_Å": 5.34, "in_the_perfect_film": "O at 1.90, 1.93, 1.94, 2.01 and 2.11 Å; nearest metal Ga at 2.85 Å", "moved_from_there_Å": 0.06, "spin_in_s,_p_and_d": {"r²SCAN": "0.005 0.003 0.001", "LAK": "0.004 0.003 0.001", "HSE06": "0.004 0.003 0.001"}, "isotropic_coupling_MHz": {"r²SCAN": 92.9, "LAK": 80.6, "HSE06": 76.6}, "principal_values_MHz": {"r²SCAN": [90.3, 90.8, 97.7], "LAK": [77.8, 78.2, 85.8], "HSE06": [74.0, 74.4, 81.3]}}, {"nucleus": "⁶⁹Ga of atom 47", "neighbours": "O at 1.87, 1.87, 1.88 and 1.91 Å; nearest metal Ga at 2.91 Å", "from_the_defect_Å": 5.19, "in_the_perfect_film": "O at 1.87, 1.87, 1.89 and 1.91 Å; nearest metal Ga at 2.90 Å", "moved_from_there_Å": 0.26, "spin_in_s,_p_and_d": {"r²SCAN": "0.002 0.001 0.001", "LAK": "0.002 0.001 0.001", "HSE06": "0.002 0.001 0.001"}, "isotropic_coupling_MHz": {"r²SCAN": 50.4, "LAK": 43.5, "HSE06": 39.9}, "principal_values_MHz": {"r²SCAN": [48.9, 49.3, 53.0], "LAK": [41.7, 42.2, 46.6], "HSE06": [38.4, 38.8, 42.5]}}, {"nucleus": "⁶⁹Ga of atom 45", "neighbours": "O at 1.83, 1.88, 1.93, 1.95 and 2.14 Å; nearest metal Ga at 2.91 Å", "from_the_defect_Å": 3.73, "in_the_perfect_film": "O at 1.83, 1.90, 1.92, 1.97 and 2.05 Å; nearest metal Ga at 2.90 Å", "moved_from_there_Å": 0.04, "spin_in_s,_p_and_d": {"r²SCAN": "-0.001 -0.002 0.000", "LAK": "-0.001 -0.002 -0.001", "HSE06": "-0.001 -0.002 0.000"}, "isotropic_coupling_MHz": {"r²SCAN": -19.1, "LAK": -21.5, "HSE06": -20.4}, "principal_values_MHz": {"r²SCAN": [-18.8, -18.9, -19.5], "LAK": [-21.1, -21.2, -22.1], "HSE06": [-20.0, -20.3, -20.8]}}], "ESR_pattern's_standard_deviation_mT": {"whole": {"r²SCAN": 130.1, "LAK": 134.7, "HSE06": 132.9}, "without_the_nucleus_that_adds_most": {"r²SCAN": 4.6, "LAK": 4.1, "HSE06": 3.8}}, "run_times": ["r²SCAN single point with spin, and hyperfine couplings, in VASP (181 atoms): 1,638 s on 16 vCPUs (AMD EPYC).", "LAK single point with spin, and hyperfine couplings, in VASP (181 atoms): 2,681 s on 16 vCPUs (AMD EPYC).", "HSE06 single point with spin, and hyperfine couplings, in VASP (181 atoms): 2,611 s on 32 vCPUs (Intel Xeon)."]}